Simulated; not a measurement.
{"formula": "Ca3NiC4", "space_group": "C2/m", "property": "plasma frequency and Fermi velocity", "method": {"name": "r²SCAN", "program": "The DFT code and BoltzTraP2 26.3.1", "known_error": "In our tests on 28 metals, its plasma frequencies missed the measured ones by 13% in the median and were mostly too high, most of all in the magnets Fe and FeSn, at 1.7 and 2.6 times the measured."}, "notes": ["BoltzTraP2 interpolated the bands from 1319 irreducible k-points. The sums over the Fermi surface are at 300 K, without spin–orbit coupling. The plasma frequency is Drude's, unscreened. All electrons are taken to have one mean free path λ, which isn't calculated. Correlations that make electrons heavier are left out."], "caution": "The crystal's structure or ground state is in some doubt; see the notes after the results.", "structure": {"cell": {"a": 16.545, "b": 3.673, "c": 4.072, "beta": 96.41}, "sites": [["Ca", "2a", 0, 0, 0], ["Ca", "4i", 0.1777, 0, 0.7231], ["Ni", "2d", 0, 0.5, 0.5], ["C", "4i", 0.3303, 0, 0.7576], ["C", "4i", 0.4028, 0, 0.662]], "relaxed_in": "r²SCAN", "starting_structure": "a calculated one from the Open Quantum Materials Database"}, "values": {"plasma_frequency_eV": 2.99, "rms_fermi_velocity_1e5_m_per_s": 3.7, "resistivity_times_mean_free_path_1e-16_ohm_m2": 22.4, "lowest_plasma_frequency_eV": 2.33, "highest_plasma_frequency_eV": 3.54, "resistivity_times_mean_free_path_along_best_axis_1e-16_ohm_m2": 17.3, "resistivity_times_mean_free_path_along_worst_axis_1e-16_ohm_m2": 33.9}, "ground_state": {"method": "r²SCAN", "program": "dft", "energy_above_hull_meV_per_atom": 64, "magnetic_order": "none"}, "notes_on_the_results": {"notes": ["The plasma frequency is 3.54 eV at 6° from a, 2.98 along b and 2.33 at 6° from the normal to the ab plane, with a root mean square of 2.99. On their own k-mesh, these sums have 0.38 states per eV and atom at the Fermi level.", "The resistivity times λ is 17.3 × 10⁻¹⁶ Ω m² at 7° from a, 21.6 along b and 33.9 at 7° from the normal to the ab plane, with a harmonic mean of 22.4.", "The remaining notes are on the crystal's structure and ground state.", "Started from a learned potential's guess instead, DFT relaxes the crystal into another form, with space group C2/m and 15.43 Å³ per atom, which is 4 meV per atom lower."]}, "run_times": {"this_property": ["r²SCAN single point with band energies, 5 runs (8 atoms, 384 k-points): from 9 s (bands at 176 k-points) to 15 s (bands at 1,319 k-points) on 16 vCPUs (AMD EPYC), summing to 55 s.", "BoltzTraP2, band interpolation and Boltzmann transport, 3 runs (8 atoms): from 4 s (2 bands, 176 irreducible k-points) to 10 s (3 bands, 1,319 irreducible k-points) on 4 vCPUs (AMD EPYC), summing to 19 s.", "Together these used 16 vCPU-minutes."]}}